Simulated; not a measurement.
{"formula": "La3GaO6", "space_group": "Cmc2_1", "property": "orbital make-up of the electronic states", "method": {"name": "r²SCAN, with Löwdin's projections of the states", "program": "our DFT code", "known_error": "In our tests on 61 crystals, our DFT code and VASP agreed within 0.05 eV on a centre and 1 point on a share nine times in ten, but another choice of orbitals often changes a share by 10 to 60% of itself, and typically moves a centre by 0.1 eV, or by 0.3 for an early metal's d and 0.7 for a metal's p."}, "notes": ["Our DFT code projects the states on free atoms' orbitals, made orthogonal by Löwdin's method, and our own script averages over energy, so counts and shares are approximate.", "A shell's centre is the mean energy of the middle 80% of its filled states, over all its element's atoms, and its marks are the means around their 10% and 90% points. Its count includes its share of the bonds, so a formally empty shell has one too.", "What a shell has below the lowest energy that is counted, as in the 2s bands of N, O and F, is left out, so its count can be short.", "Energies are from the valence-band top, and states are counted down to −12 eV, or −17 for Ga 4s. A shell may have gaps between its marks, so its centre is a mean and needn't be a level. Weight in a distant band can pull a mark far out, and the centre too.", "The shares of the highest filled and the lowest empty state are means over any states that are degenerate with them. Those within 0.3 eV can differ, since a flatter band nearby can outweigh that state.", "The rest of the states lies in shells that aren't named, such as most elements' outer s, or in no orbital, as between the atoms. At the lowest empty state it is so large that the named shells are a poor description. Most metals' empty p shells aren't projected on, so their neighbours' counts and shares take in part of that weight.", "The d shell of La is wide enough to take in part of the neighbours' states, so its weight in the filled states can be too high.", "The f shell of La is empty in the free atom, so its count is mixed in from other states, and its weight in the filled states depends much on the projection.", "r²SCAN puts the empty f levels of La too low, so their share of the lowest empty states can be too high.", "The remaining notes are on the crystal's structure and ground state.", "The gap in r²SCAN is typically 20 to 30% too narrow, by our tests."], "structure": {"cell": {"a": 9.403, "b": 11.829, "c": 5.684}, "sites": [["La", "4a", 0, 0.1053, 0], ["La", "8b", 0.1937, 0.3929, 0.0375], ["Ga", "4a", 0, 0.3085, 0.5751], ["O", "4a", 0, 0.286, 0.2537], ["O", "4a", 0, 0.4547, 0.6992], ["O", "8b", 0.1516, 0.2402, 0.7364], ["O", "8b", 0.159, 0.0114, 0.2719]], "relaxed_in": "r²SCAN", "starting_structure": "a calculated one from the Materials Project"}, "values": {"filled_shells": {"La 5d": {"electrons_per_atom": 1.1, "centre_eV": -1.79, "lower_mark_eV": -3.1, "upper_mark_eV": -0.7}, "La 4f": {"electrons_per_atom": 0.2, "centre_eV": -0.91, "lower_mark_eV": -2.3, "upper_mark_eV": -0.2}, "Ga 4s": {"electrons_per_atom": 0.5, "centre_eV": -4.65, "lower_mark_eV": -6.5, "upper_mark_eV": -4.1}, "Ga 4p": {"electrons_per_atom": 0.8, "centre_eV": -2.54, "lower_mark_eV": -3.0, "upper_mark_eV": -1.4}, "O 2p": {"electrons_per_atom": 4.8, "centre_eV": -1.29, "lower_mark_eV": -3.0, "upper_mark_eV": -0.3}}, "shares_within_0.3_eV_of_the_valence_band_top_percent": {"O 2p": 91, "La 4f": 3, "La 5d": 2, "the rest": 4}, "shares_within_0.3_eV_of_the_conduction_band_bottom_percent": {"La 5d": 25, "La 4f": 19, "O 2p": 11, "Ga 4s": 6, "Ga 4p": 2, "the rest": 37}, "shares_of_the_highest_filled_state_percent": {"O 2p": 92, "La 4f": 3, "La 5d": 2, "the rest": 4}, "shares_of_the_lowest_empty_state_percent": {"La 4f": 13, "La 5d": 10, "O 2p": 9, "Ga 4s": 8, "Ga 4p": 1, "the rest": 58}}, "ground_state": {"method": "r²SCAN", "program": "our DFT code", "energy_above_hull_meV_per_atom": 0, "magnetic_order": "none"}, "run_times": {"this_property": ["Our DFT code, r²SCAN single point with density of states (20 atoms, 80 k-points, 640-point k-mesh for the density of states): 41 s on 16 vCPUs (AMD EPYC)."]}}